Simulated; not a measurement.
{"formula": "FeCu4ZnAl2", "space_group": "P4/mmm", "property": "magnetic moments under pressure", "method": {"name": "r²SCAN, from cells of slightly less and more volume with the shape and atoms relaxed, at 0 K", "program": "dft", "known_error": "In our tests of r²SCAN on three strongly magnetic metals, the net moment's fall with pressure was within 12% of the measured one in two of them, but three times too small in YFe₂, and in 29 crystals whose d ln m/d ln V was 1 or more, another meta-GGA found no magnetic order in half, and typically differed by a factor of two in the rest."}, "notes": ["The remaining notes are on the crystal's structure and ground state.", "r²SCAN puts the magnetic metals Cr, Fe and Co too low in energy beside many of their compounds, so one that has been made can seem unstable, most of all where that element is among its competing phases.", "r²SCAN can give a metal moments that are too large, or that the real one lacks, and can choose the wrong order."], "values": {"log_moment_slope_with_log_volume": 0.54, "hydrostatic_bulk_modulus_GPa": 142}, "structure": {"cell": {"a": 4.023, "c": 6.179}, "sites": [["Fe", "1a", 0, 0, 0], ["Cu", "4i", 0, 0.5, 0.2492], ["Zn", "1d", 0.5, 0.5, 0.5], ["Al", "1b", 0, 0, 0.5], ["Al", "1c", 0.5, 0.5, 0]], "relaxed_in": "r²SCAN", "starting_structure": "a calculated one from the Open Quantum Materials Database"}, "ground_state": {"method": "r²SCAN", "program": "dft", "energy_above_hull_meV_per_atom": 75, "magnetic_order": "ferromagnetic"}, "notes_on_the_results": {"notes": ["With 2% less and more volume (steps of 0.02 in ln V), and the shape and atoms relaxed, in the same magnetic order, the pressure changes by +2.97 and −2.71 GPa, which is a bulk modulus of 142 GPa. Each 1% of volume changes a by 0.33% and c by 0.33%.", "The integral of the spin density's size, which is 0.43 μB per atom, changes by −1.11% when squeezed and by +1.07% when stretched, so d ln m/d ln V is 0.54. The net moment changes by −0.018 and +0.017 μB per formula unit."]}, "run_times": {"this_property": ["r²SCAN relaxation in a fixed cell, 7 runs (8 atoms, 864 k-points, spin-polarised): from 13 s (1 step) to 25 s (3 steps) on 16 vCPUs (Intel Xeon), summing to 2.0 min."]}}